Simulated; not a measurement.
{"formula": "Sc6Mg2C", "space_group": "Fm-3m", "property": "magnetic ground state among collinear orders", "method": {"name": "r²SCAN", "program": "dft", "known_error": "On metals with no moment on V to Ni or in an f shell in our tests, it told rightly whether a magnet has a net moment or is an antiferromagnet in 4 of 7, gave moments to 7 of 18 that have no magnetic order, and made weak magnets' moments several times too large. Its competing phases and elements may have used one too. Put on one zero, their energies agreed within 0.13 meV per atom in nine of ten, but about one magnetic run in fifty ended in another state."}, "notes": ["The moments are spins alone, and a site's is that within a sphere whose radius is about 0.4 of its atom's shortest bond."], "caution": "Some of these results are doubtful; see the notes after them.", "structure": {"cell": {"a": 9.241}, "sites": [["Sc", "24e", 0.2436, 0, 0], ["Mg", "8c", 0.25, 0.25, 0.25], ["C", "4a", 0, 0, 0]], "relaxed_in": "r²SCAN", "starting_structure": "a calculated one from the Alexandria database"}, "values": {"magnetic_order": "ferromagnetic", "kind_of_order_is_decided_in_this_method": false, "net_moment_μB_per_formula_unit": 0.57, "magnetisation_T": 0.034, "site_moments_μB": {"Sc": 0.04}, "spin_polarisation_at_fermi_level_percent": -42}, "ground_state": {"method": "r²SCAN", "program": "dft", "energy_above_hull_meV_per_atom": 0}, "notes_on_the_results": {"notes": ["The polarisation is averaged over about 0.1 eV, and is negative since it favours the minority spin.", "The magnetic order is undecided, since a rougher run with opposed spins, which are slight within the atomic spheres, ended near or below parallel spins and wasn't followed up. The values are for the lowest of the other states. DFT often gives a metal weak moments that the real one lacks, so this one's may not be real.", "No state is clearly lower than this one, of those found from seven collinear starts. One rougher run, whose opposed spins are slight within the atomic spheres, ended 0.5 meV per Sc above parallel spins, and isn't counted among the other states."]}}